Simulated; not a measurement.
{"formula": "Gd", "space_group": "P6_3/mmc", "property": "relaxed structure and ground state", "method": {"name": "BLYP", "program": "dft", "in_general": "The crystal is relaxed with density functional theory in a plane-wave PAW code, using BLYP, a GGA functional, with spin. DFT starts from a learned potential's guess (PET-MAD or PET-OMat) where that lies near the starting structure, and from the starting structure too where the guess goes far. A few collinear magnetic orders are tried wherever a moment survives, and the relaxation keeps the starting symmetry unless such an order lowers it. All this is at 0 K, for perfectly ordered crystals, without zero-point energy, spin–orbit coupling, a Hubbard U or long-range dispersion forces."}, "values": {"volume_Å3_per_atom": 34.19, "density_g_per_cm3": 7.64, "formation_energy_eV_per_atom": 0.0, "band_gap_eV": 0.0, "magnetic_order": "antiferromagnetic", "net_spin_moment_μB_per_formula_unit": 0.0, "largest_atomic_spin_moment_μB": 7.19}, "structure": {"cell": {"a": 3.676, "c": 5.844}, "sites": [["Gd", "2c", "1/3", "2/3", 0.25]], "relaxed_in": "BLYP", "starting_structure": "a measured one from the Crystallography Open Database", "before_relaxation": {"space_group": "P6_3/mmc", "cell": {"a": 3.636, "c": 5.783}, "sites": [["Gd", "2c", "1/3", "2/3", 0.25]]}}, "measured": ["Measured at an unlisted temperature: a = 3.636 Å and c = 5.783 Å (Spedding et al., Acta Crystallographica, 1956; COD 9010991). The relaxed volume is 3.3% larger."], "notes_on_the_results": {"notes": ["Relaxed Gd: space group P6_3/mmc, 2 atoms in the primitive cell, 34.19 Å³ per atom, 7.64 g/cm³", "Neighbours: Gd has 12 Gd (6 at 3.61 and 6 at 3.68 Å) [anticuboctahedron].", "Formation energy: 0.000 eV per atom, from hcp Gd (space group P6_3/mmc, antiferromagnetic in BLYP, unlike the real metal).", "Magnetism: antiferromagnetic, with no net moment. Spins are opposed in all of the Gd–Gd pairs at 3.61 Å and in none at 3.68 Å. The spins form alternating (001) layers, 2.9 Å apart. The moments within atomic spheres, whose radii are about 0.4 of each atom's shortest bond and so grow with it, are Gd ±7.19 μB.", "This is the lowest state found from seven collinear starts. On the structure relaxed from parallel spins, rougher runs with fewer k-points give the states these energies in meV per Gd, by the share of Gd–Gd pairs that are opposed: this order (all at 3.64 Å, none at 3.69 Å and all at 5.18 Å), −22; 1/3 at 3.64 Å, 2/3 at 3.69 Å and all at 5.18 Å, −11.0; half at 3.64 Å, 2/3 at 3.69 Å and half at 5.18 Å, −10.5; 2/3 at 3.64 Å, 2/3 at 3.69 Å and none at 5.18 Å, −10.4; parallel, 0. With each relaxed and with the full k-points, this state lies 24 meV per Gd below parallel spins. The list leaves out further states, from −5.6 up.", "Band gap (BLYP): none, so it is a metal. The density of states at the Fermi level, averaged over about 0.1 eV, is 1.74 per eV per atom."]}, "run_times": {"this_calculation": ["BLYP single point, 9 runs (spin-polarised): from 6 s (2 atoms, 196 k-points) to 70 s (4 atoms, 576 k-points, light settings) on 4 vCPUs, summing to 4.3 min.", "BLYP relaxation, 4 runs (2 atoms, spin-polarised): from 49 s (3,564 k-points, 3 steps) to 2.0 min (3,888 k-points, 3 steps) on 4 vCPUs, summing to 5.1 min.", "BLYP single point with band energies (2 atoms, 3,888 k-points, bands at 236 k-points, spin-polarised): 42 s on 4 vCPUs (AMD EPYC).", "Together these used 41 vCPU-minutes."]}}